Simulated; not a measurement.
{"formula": "Cr2FeIr", "space_group": "Immm", "property": "plasma frequency and Fermi velocity", "method": {"name": "r²SCAN", "program": "The DFT code and BoltzTraP2 26.3.1", "known_error": "In our tests on 28 metals, its plasma frequencies missed the measured ones by 13% in the median and were mostly too high, most of all in the magnets Fe and FeSn, at 1.7 and 2.6 times the measured."}, "notes": ["BoltzTraP2 interpolated the bands from 774 irreducible k-points. The sums over the Fermi surface are at 300 K, without spin–orbit coupling. The plasma frequency is Drude's, unscreened. All electrons are taken to have one mean free path λ, which isn't calculated. Correlations that make electrons heavier are left out.", "These are the figures of the magnetic order that is given, and can change much with that order.", "The remaining notes are on the crystal's structure and ground state.", "r²SCAN puts the magnetic metals Cr, Fe and Co too low in energy beside many of their compounds, so one that has been made can seem unstable, most of all where that element is among its competing phases.", "r²SCAN can give a metal moments that are too large, or that the real one lacks, and can choose the wrong order.", "r²SCAN's large moments on Cr made several metals' volumes over 5% too large in our tests."], "structure": {"cell": {"a": 3.545, "b": 3.777, "c": 7.945}, "sites": [["Cr", "4i", 0, 0, 0.2439], ["Fe", "2b", 0, 0.5, 0.5], ["Ir", "2d", 0.5, 0, 0.5]], "relaxed_in": "r²SCAN", "starting_structure": "a calculated one from the Alexandria database"}, "values": {"plasma_frequency_eV": 3.87, "rms_fermi_velocity_1e5_m_per_s": 3.13, "resistivity_times_mean_free_path_1e-16_ohm_m2": 11.7, "lowest_plasma_frequency_eV": 2.61, "highest_plasma_frequency_eV": 4.78, "resistivity_times_mean_free_path_along_best_axis_1e-16_ohm_m2": 7.43, "resistivity_times_mean_free_path_along_worst_axis_1e-16_ohm_m2": 27.6}, "ground_state": {"method": "r²SCAN", "program": "dft", "energy_above_hull_meV_per_atom": 101, "magnetic_order": "antiferromagnetic"}, "notes_on_the_results": {"notes": ["The plasma frequency is 4.78 eV along a, 3.92 along b and 2.61 along c, with a root mean square of 3.87. On their own k-mesh, these sums have 0.78 states per eV and atom at the Fermi level.", "The resistivity times λ is 7.43 × 10⁻¹⁶ Ω m² along a, 11.6 along b and 27.6 along c, with a harmonic mean of 11.7.", "The remaining notes are on the crystal's structure and ground state.", "The crystal's relaxation began in space group I4/mmm with 4 atoms in the primitive cell, and didn't keep that symmetry."]}, "run_times": {"this_property": ["r²SCAN single point with band energies, 6 runs (8 atoms, 784 k-points, spin-polarised): from 15 s (bands at 125 k-points) to 24 s (bands at 320 k-points) on 16 vCPUs (AMD EPYC), summing to 2.0 min.", "BoltzTraP2, band interpolation and Boltzmann transport, 3 runs (8 atoms): from 6 s (16 bands, 125 irreducible k-points) to 9 s (18 bands, 774 irreducible k-points) on 4 vCPUs (Intel Xeon), summing to 22 s.", "Together these used 33 vCPU-minutes."]}}